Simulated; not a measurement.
{"formula": "Ba3O2(PO4)", "space_group": "Cm", "property": "effective masses", "method": {"name": "r²SCAN without spin–orbit coupling or phonons, as the bare bands' conductivity masses, averaged over each edge's carriers at 300 K", "program": "The DFT code and BoltzTraP2 26.3.1"}, "notes": ["A carrier's mass is the harmonic mean over directions.", "The distance to the next band is the least at one k-point, among the states within 0.1 eV of the edge.", "The moments are held in their order, which a real crystal may have lost at 300 K. Another order, even of nearly the same energy, can halve or double a heavy mass.", "Values are capped at 50 mₑ. A heavier mass is only rough, and the interpolation's noise can make it far too light.", "The remaining notes are on the crystal's structure and ground state.", "Where the moments lie on non-metals, the gap in r²SCAN can be far narrower than a hybrid functional's.", "r²SCAN can choose the wrong magnetic order, or give one to a crystal that really has none."], "caution": "Some of these results are doubtful; see the notes after them.", "values": {"electron_mass_mₑ": 11, "electron_masses_by_direction_mₑ": {"along c": 3.7, "along a": "over 50", "along b": "over 50"}, "electron_density_of_states_mass_mₑ": 12, "effective_density_of_conduction_states_at_300_K_per_cm3": 1.1e+21, "distance_to_the_next_conduction_band_of_its_spin_eV": 0.0, "hole_mass_mₑ": 37, "hole_masses_by_direction_mₑ": {"at 3° from the normal to the ab plane": 15, "along b": "over 50", "at 3° from a": "over 50"}, "hole_density_of_states_mass_mₑ": 15, "effective_density_of_valence_states_at_300_K_per_cm3": 1.4e+21, "distance_to_the_next_valence_band_of_its_spin_eV": 0.02}, "structure": {"cell": {"a": 13.269, "b": 10.46, "c": 5.514, "beta": 90.54}, "sites": [["Ba", "2a", 0, 0, 0], ["Ba", "2a", 0.2146, 0, 0.5056], ["Ba", "4b", 0.0029, 0.3059, 0.4736], ["Ba", "4b", 0.2311, 0.3041, 0.9773], ["P", "2a", 0.4147, 0, 0.9303], ["P", "2a", 0.8108, 0, 0.4425], ["O", "2a", 0.4065, 0, 0.2103], ["O", "2a", 0.5258, 0, 0.8457], ["O", "2a", 0.7006, 0, 0.3462], ["O", "2a", 0.8149, 0, 0.7223], ["O", "4b", 0.1048, 0.1637, 0.757], ["O", "4b", 0.1172, 0.1618, 0.2162], ["O", "4b", 0.3616, 0.1206, 0.8239], ["O", "4b", 0.3652, 0.3789, 0.3453]], "relaxed_in": "r²SCAN", "starting_structure": "a calculated one from the Alexandria database"}, "ground_state": {"method": "r²SCAN", "program": "dft", "energy_above_hull_meV_per_atom": 115, "magnetic_order": "antiferromagnetic"}, "notes_on_the_results": {"notes": ["Electrons: 3.67 mₑ along c, 160 along a and 270 along b, with a harmonic mean of 10.6. Their density-of-states mass, with all bands and valleys, is 12.1 mₑ. At the edge's own wavevector, the next band of its spin lies 0.03 eV higher. Among the states within 0.1 eV of the edge, that vertical distance falls to zero.", "Holes: 15.2 mₑ at 3° from the normal to the ab plane, 99 along b and 170 at 3° from a, with a harmonic mean of 36.6. Their density-of-states mass, with all bands and valleys, is 14.7 mₑ. At the edge's own wavevector, the next band of its spin lies 0.08 eV lower. Among the states within 0.1 eV of the edge, that vertical distance falls to about 0.02 eV.", "HSE06 puts a band edge in another valley, so the masses may differ from these.", "The magnetic cell is twice as large as the crystal's primitive cell. That folds the bands, so the next band can be the same one, brought from another wavevector.", "The remaining notes are on the crystal's structure and ground state.", "The crystal's relaxation began in space group Cmc2_1 with 20 atoms in the primitive cell, and didn't keep that symmetry.", "Against the structure on which the magnetic orders were first compared, the lowest one's relaxation strains the crystal by up to 1.1% and shifts atoms by up to 0.12 Å."], "on_the_method": {"known_error": "We have no test on magnets or on bands as narrow as its electrons' and holes', whose masses depend strongly on the functional, and whose real carriers often hop as small polarons."}}, "run_times": {"this_property": ["r²SCAN single point with band energies, 4 runs (40 atoms, 128 k-points, spin-polarised): from 3.1 min (bands at 36 k-points) to 13 min (bands at 320 k-points) on 16 vCPUs (AMD EPYC), summing to 36 min.", "BoltzTraP2, band interpolation and Boltzmann transport (40 atoms, 22 bands, 212 irreducible k-points): 5 s on 4 vCPUs (AMD EPYC).", "Together these used 9.5 vCPU-hours."]}}